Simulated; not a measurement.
{"formula": "Zr6FeZn2", "space_group": "P-62m", "property": "magnetocrystalline anisotropy and orbital moments", "method": {"name": "r²SCAN with spin–orbit coupling, in the projected form, by second variation, summed by tetrahedra", "program": "dft", "known_error": "On 20 ferromagnetic metals in our tests, given their measured structures and orders, it had the measured easy direction for 16 and the anisotropy constant within a factor of two for 10, but another order can reverse its sign. r²SCAN has no unique form for spins that can tilt. On 60 random magnets with small cells, in the DFT code but with smearing, older PAW data and coarser k-meshes, the spin–orbit part in its multicollinear form, which we trust less, differed from the projected form's by a median of 21%, and had the other sign for 6. In the projected form, second variation came within 10% of self-consistent runs for 56 of the 58 of those that had both."}, "notes": ["The anisotropy is for 0 K, and includes the dipolar energy. We haven't tested the orbital moments against measurements.", "An element's sites are numbered as they come in the structure.", "The remaining notes are on the crystal's structure and ground state.", "r²SCAN puts the magnetic metals Cr, Fe and Co too low in energy beside many of their compounds, so one that has been made can seem unstable, most of all where that element is among its competing phases.", "r²SCAN can give a metal moments that are too large, or that the real one lacks, and can choose the wrong order."], "caution": "The crystal's structure or ground state is in some doubt; see the notes after the results.", "values": {"anisotropy_constant_MJ_per_m3": 0.078, "anisotropy_energy_meV_per_magnetic_atom": 0.086, "easy_axis": "c", "direction_is_clear_of_the_k_point_error": false, "orbital_moments_μB": {"spins along c": {"Zr2": -0.005, "Fe": 0.031}, "spins along a": {"Zr2": -0.008, "Fe": 0.027}}}, "structure": {"cell": {"a": 7.903, "c": 3.286}, "sites": [["Zr", "3f", 0.3974, 0, 0], ["Zr", "3g", 0.7497, 0, 0.5], ["Fe", "1a", 0, 0, 0], ["Zn", "2d", "1/3", "2/3", 0.5]], "relaxed_in": "r²SCAN", "starting_structure": "a calculated one from the Alexandria database"}, "ground_state": {"method": "r²SCAN", "program": "dft", "energy_above_hull_meV_per_atom": 52, "magnetic_order": "ferromagnetic", "kind_of_order_is_decided_in_this_method": false}, "notes_on_the_results": {"notes": ["Spin–orbit coupling is added to the collinear state by second variation. In r²SCAN the spin moments within atomic spheres are Zr2 −0.13, Fe 1.28 μB.", "The easy axis comes out as c. Spins at right angles to it, along a, cost 0.086 meV per magnetic atom more, so K = 0.078 MJ/m³, to within about 0.040 from the k-points and how they are summed. K is too near its error, so which direction is easier isn't settled.", "In meV per magnetic atom, the energy along a less that along c is made of −0.008 from spin–orbit coupling in second variation with smearing, +0.089 from removing the smearing and +0.006 from the dipolar fields between the atoms (without a sample's shape). Half the change in each element's spin–orbit energy is Zr −0.020, Fe +0.016, Zn −0.003. That splits what two elements cause together equally between them, and would add up to the first part if second order were exact. The shares leave out what removing the smearing adds, so they are at best a rough guide to which element causes the anisotropy.", "Orbital moments are means over a site's atoms, projected on orthogonalised (Löwdin) atomic orbitals, in second variation, and positive where parallel to the atom's spin.", "The dipolar part is summed over the spin density of the run without spin–orbit coupling. It leaves out each atom's field on itself, taking an atom to be all the points that lie nearest to it. With touching spheres as the atoms, it would be +0.005 meV per magnetic atom, in place of +0.006.", "In its projected form, r²SCAN sees the spin density only along the direction that is being tested, so a tilt of the spins away from that direction has no exchange field.", "The finest k-mesh has 2,200 points. The directions' energies are summed on it by tetrahedra, which have no smearing but converge more slowly with the k-mesh. The density, the spin and orbital moments and the elements' shares have a Gaussian smearing of 0.1 eV. The PAW data and the cutoff, of 561 eV, are the defaults of the DFT code.", "The remaining notes are on the crystal's structure and ground state.", "The magnetic order is undecided, since the lowest states are too close to rank with confidence."]}, "run_times": {"this_property": ["r²SCAN single point (9 atoms, 275 k-points, spin-polarised): 33 s on 4 vCPUs (Intel Xeon).", "NumPy and SciPy, dipolar sum over the spin density: 5 s on 4 vCPUs (Intel Xeon).", "r²SCAN single point with force-theorem magnetic anisotropy, continued from the converged state (9 atoms, 275 k-points, 2,200-point k-mesh for the non-self-consistent bands, spin-polarised): 3.7 min on 4 vCPUs (Intel Xeon).", "Together these used 17 vCPU-minutes."]}}